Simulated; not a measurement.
{"formula": "GaCrTeO6", "space_group": "P4_2nm", "property": "surface energy and band edges", "of": {"face": "(1 0 0)", "termination": "3 O, with GaCrTe at 0.89 Å beneath it as cut"}, "method": {"name": "r²SCAN+U (U = 1 eV on Cr) on a slab, with HSE06 for the band edges that are marked so", "program": "dft", "known_error": "Magnets with a gap are untested, and on ten faces of other crystals ionisation energies were on average 0.8 eV too low in r²SCAN and 0.4 eV off in HSE06, and up to 1.7 and 1.1 too low. No slab in those tests had a U."}, "notes": ["The slab was started in the crystal's magnetic order, and no other was tried at the face.", "The band edges are the crystal's own, and leave out the face's states in the gap.", "The moments are sizes, for each element's outermost atoms, however deep those lie. Each is within a sphere whose radius is about 0.4 of its atom's shortest bond, so a change in that bond at the face changes the value by that alone.", "The cut breaks 4.9 Cr–O (1.98 Å), 4.9 Ga–O (1.98 Å) and 4.9 Te–O (1.94 Å) bonds per nm², for the two new faces together.", "With a U, the d or f electrons at a face may have several states, and no other was sought.", "The slab is bare and stoichiometric. A learned potential (PET-OMat) chose its cut and starting positions, from which r²SCAN+U relaxed it, with its middle held. A reconstruction may have been missed.", "The values leave out spin–orbit coupling.", "The remaining notes are on the crystal's structure and ground state.", "In our tests on oxides, the gap in r²SCAN with a U missed measured ones by 0.5 eV on average, and was about as often too wide as too narrow.", "r²SCAN+U can choose the wrong magnetic order, or give one to a crystal that really has none."], "structure": {"cell": {"a": 4.556, "c": 9.022}, "sites": [["Ga", "2a", 0, 0, 0], ["Cr", "2a", 0, 0, 0.331], ["Te", "2a", 0, 0, 0.6658], ["O", "4c", 0.1925, 0.1925, 0.829], ["O", "4c", 0.1932, 0.1932, 0.5026], ["O", "4c", 0.1992, 0.1992, 0.1644]], "relaxed_in": "r²SCAN+U (U = 1 eV on Cr)", "starting_structure": "a calculated one from the Alexandria database", "slab": {"atoms": 108, "thickness_A": 27.3, "surface_cell": {"a": 4.56, "b": 9.02, "gamma": 90.0}}}, "values": {"surface_energy_J_per_m2": 1.53, "ionisation_energy_eV": 7.96, "electron_affinity_eV": 5.7, "ionisation_energy_hse06_eV": 9.02, "electron_affinity_hse06_eV": 5.45, "gap_at_face_eV": 1.08, "filled_surface_states_above_valence_top_eV": 0.93, "empty_surface_states_below_conduction_bottom_eV": 0.25, "tensile_surface_stress_averaged_over_directions_N_per_m": 1.4, "outer_atoms_move_out_from_slab_middle_A": {"O": 0.1}, "moment_within_spheres_of_topmost_atoms_μB": {"Cr": 2.25}, "their_moment_within_spheres_in_the_crystal_μB": {"Cr": 2.43}}, "ground_state": {"method": "r²SCAN+U", "program": "dft", "energy_above_hull_meV_per_atom": 0, "magnetic_order": "antiferromagnetic"}, "run_times": {"this_property": ["The learned potential PET-OMat, first guess at the structure, which DFT may not use (36 atoms): 9 s on 4 vCPUs (AMD EPYC).", "The learned potential PET-OMat, screening and relaxations of candidate slabs, 5 runs: from 10 s (at most 96 atoms) to 7.5 min (at most 200 atoms, 8 faces) on 16 vCPUs, summing to 13 min.", "r²SCAN+U relaxation in a fixed cell, 6 runs (spin-polarised, cell with vacuum): from 2.0 min (108 atoms, 4 k-points, 6 steps) to 22 min (216 atoms, 6 k-points, 8 steps) on 16 vCPUs (Intel Xeon), summing to 40 min.", "r²SCAN+U single point, 13 runs (spin-polarised): from 16 s (36 atoms, 36 k-points) to 33 min (216 atoms, 12 k-points, cell with vacuum) on 16 vCPUs (Intel Xeon), summing to 76 min.", "r²SCAN+U single point with band energies, 4 runs (spin-polarised): from 18 s (36 atoms, 45 k-points, bands at 1 k-point) to 37 min (216 atoms, 12 k-points, bands at 14 k-points, cell with vacuum) on 16 vCPUs (Intel Xeon), summing to 58 min.", "HSE06 single point with band energies (36 atoms, 45 k-points, bands at 3 k-points, spin-polarised): 2.6 min on 32 vCPUs (Intel Xeon).", "HSE06 single point, 3 runs (spin-polarised, cell with vacuum): from 6.3 min (72 atoms, 6 k-points) to 40 min (144 atoms, 4 k-points) on 16 vCPUs (Intel Xeon), summing to 58 min.", "Together these used 67 vCPU-hours.", "These runs were for 3 cuts of its faces together."]}}